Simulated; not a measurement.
{"formula": "La3Bi2Te", "space_group": "Immm", "property": "relaxed structure and formation energy", "method": {"name": "r²SCAN+rVV10", "program": "our DFT code", "known_error": "On compounds with a large volume per atom in our tests, it missed measured formation enthalpies by 0.06 eV per atom and volumes by 1.7% on average. Its competing phases and elements may have used any of our builds. Put on one zero, their energies agreed within 0.13 meV per atom in nine of ten, but about one magnetic run in fifty ended in another state."}, "notes": ["A learned potential took the relaxation's first steps, and DFT finished it. No distortion of lower symmetry was looked for, except any that an order of spins or orbitals brings, so the crystal may be unstable against one.", "The values with spin–orbit coupling rest on a further run, with no atom moved. All the others leave it out. In our tests on six compounds, our DFT code and VASP differed by 0.01 eV per atom on average in the coupling's effect on the formation energy.", "The hull is built from a list of measured and predicted phases of these elements, in the same method. Most of those were relaxed by a learned potential and then loosely by DFT, which in a few left the potential's cell as it was.", "Without spin–orbit coupling, which lowers free atoms of Tl, Pb, Bi and Po, the cohesive energy is too high.", "The states at the Fermi level are averaged over about 0.1 eV.", "A label such as La1 counts that element's sites, in the structure's order.", "The formation energy is relative to double hcp La, rhombohedral Bi and trigonal Te.", "Our list of phases has no other structure of this formula, so none was compared."], "values": {"formation_energy_eV_per_atom": -1.511, "energy_above_hull_meV_per_atom": 0, "cohesive_energy_eV_per_atom": 4.89, "band_gap_eV": 0.0, "states_at_fermi_level_per_eV_per_atom": 0.36, "unenhanced_sommerfeld_coefficient_mJ_per_K2_per_mol_of_atoms": 0.86, "density_g_per_cm3": 7.51, "volume_Å3_per_atom": 35.48, "magnetic_order": "none", "formation_energy_with_spin_orbit_eV_per_atom": -1.498, "band_gap_with_spin_orbit_eV": 0.0, "states_at_fermi_level_with_spin_orbit_per_eV_per_atom": 0.37, "dimensions_of_bonding": 3, "is_polar": false, "nearest_neighbours_Å": {"La–Bi": 3.27, "La–Te": 3.29}, "neighbours": {"La1": "4 Bi at 3.28 Å and 2 Te at 3.29 Å", "La2": "4 Bi (2 at 3.27 and 2 at 3.29 Å) and 2 Te at 3.30 Å", "Bi": "6 La (2 at 3.27, 2 at 3.28 and 2 at 3.29 Å) [octahedron]", "Te": "6 La (2 at 3.29 and 4 at 3.30 Å) [TeLa₆ octahedron]"}, "lowest_mixture_of_other_formulas": [{"formula": "La4Bi3Te", "space_group": "I4/mmm", "share_of_atoms": 0.667, "formation_energy_eV_per_atom": -1.465, "structure_is_from": "Alexandria"}, {"formula": "La2BiTe", "space_group": "I4_1/amd", "share_of_atoms": 0.333, "formation_energy_eV_per_atom": -1.598, "structure_is_from": "Alexandria"}], "energy_above_that_mixture_meV_per_atom": -1}, "structure": {"cell": {"a": 4.651, "b": 6.571, "c": 13.93}, "sites": [["La", "2a", 0, 0, 0], ["La", "4i", 0, 0, 0.3317], ["Bi", "4j", 0.5, 0, 0.1663], ["Te", "2d", 0.5, 0, 0.5]], "relaxed_in": "r²SCAN+rVV10", "before_relaxation": {"source": "a calculated one from the Open Quantum Materials Database", "space_group": "Immm", "cell": {"a": 4.665, "b": 6.586, "c": 13.95}, "sites": [["La", "2a", 0, 0, 0], ["La", "4i", 0, 0, 0.3326], ["Bi", "4j", 0.5, 0, 0.1665], ["Te", "2d", 0.5, 0, 0.5]]}}, "notes_on_the_results": {"notes": ["The relaxed crystal is itself among the listed phases, one from OQMD.", "No lower state came from starting with parallel spins."]}, "run_times": {"relaxation_and_ground_state": ["The learned potential PET-MAD, first guess at the structure, which DFT may not use (6 atoms): 10 s on 4 vCPUs (AMD EPYC).", "Our DFT code, r²SCAN+rVV10 single point, 4 runs (6 atoms): from 11 s (144 k-points, light settings) to 17 s (144 k-points, spin-polarised, light settings) on 4 vCPUs (AMD EPYC), summing to 60 s.", "Our DFT code, r²SCAN+rVV10 relaxation, 2 runs (6 atoms): 10 s (200 k-points, 5 steps) and 15 s (432 k-points, 4 steps) on 16 vCPUs (AMD EPYC).", "Our DFT code, r²SCAN+rVV10 single point with band energies (6 atoms, 192 k-points, bands at 175 k-points): 15 s on 16 vCPUs (AMD EPYC).", "Our DFT code, r²SCAN+rVV10 single point with density of states (6 atoms, 135 k-points, 1,080-point k-mesh for the density of states): 9 s on 16 vCPUs (AMD EPYC).", "Our DFT code, r²SCAN+rVV10+SOC single point with density of states (6 atoms, 135 k-points, 1,080-point k-mesh for the density of states): 35 s on 16 vCPUs (AMD EPYC).", "Together these used 27 vCPU-minutes."]}}